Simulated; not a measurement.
{"formula": "FeSb2O4", "space_group": "Pbam", "property": "relaxed structure and ground state", "method": {"name": "revPBE+D3", "program": "dft", "in_general": "The crystal is relaxed with density functional theory in a plane-wave PAW code, using revPBE+D3, with spin. That is revPBE, a GGA functional, with the D3(BJ) correction for dispersion forces. DFT starts from a learned potential's guess (PET-MAD or PET-OMat) where that lies near the starting structure, and from the starting structure too where the guess goes far. A few collinear magnetic orders are tried wherever a moment survives, and the relaxation keeps the starting symmetry unless such an order lowers it. All this is at 0 K, for perfectly ordered crystals, without zero-point energy, spin–orbit coupling or a Hubbard U."}, "caution": "Some of these results are doubtful; see the notes after them.", "structure": {"cell": {"a": 8.281, "b": 9.101, "c": 5.856}, "sites": [["Fe", "4e", 0, 0, 0.2225], ["Sb", "4g", 0.1441, 0.3262, 0], ["Sb", "4h", 0.1731, 0.6839, 0.5], ["O", "4g", 0.1595, 0.1105, 0], ["O", "4h", 0.091, 0.1476, 0.5], ["O", "8i", 0.1904, 0.8398, 0.2508]], "relaxed_in": "revPBE+D3", "starting_structure": "a measured one from the Crystallography Open Database", "before_relaxation": {"space_group": "P4_2/mbc", "cell": {"a": 8.59, "c": 5.913}, "sites": [["Fe", "4d", 0, 0.5, 0.25], ["Sb", "8h", 0.1659, 0.1764, 0], ["O", "8g", 0.1794, 0.6794, 0.25], ["O", "8h", 0.1412, 0.3982, 0]]}}, "values": {"volume_Å3_per_atom": 15.76, "density_g_per_cm3": 5.47, "formation_energy_eV_per_atom": -1.152, "band_gap_eV": 0.32, "least_direct_gap_eV": 0.4, "magnetic_order": "antiferromagnetic", "net_spin_moment_μB_per_formula_unit": 0.0, "largest_atomic_spin_moment_μB": 3.37}, "measured": ["Measured at an unlisted temperature, in space group P4_2/mbc: a = 8.590 Å and c = 5.913 Å (Tschermaks Mineralogische und Petrographische Mitteilungen 22, 236, 1975; COD 9009583). The relaxed volume is 1.1% larger. The relaxed crystal is less symmetric than the measured one: its cell's shape differs by strains of up to 5.4%, and its atoms are displaced by up to 0.19 Å."], "notes_on_the_results": {"notes": ["Relaxed FeSb₂O₄: space group Pbam, 28 atoms in the primitive cell, 15.76 Å³ per atom, 5.47 g/cm³", "The crystal began in space group P4_2/mbc with 28 atoms in the primitive cell, and lost some of that symmetry.", "Neighbours: Fe has 6 O (2 at 2.11, 2 at 2.15 and 2 at 2.24 Å) and 1 Fe at 2.61 Å [FeO₆ octahedron, angles 78 to 104°]. Sb1 has 3 O (1 at 1.97 and 2 at 2.01 Å) [SbO₃ trigonal pyramid]. Sb2 has 4 O (1 at 1.98, 2 at 2.04 and 1 at 2.67 Å) [SbO₃ trigonal pyramid]. O1 has 1 Sb at 1.97 Å and 2 Fe at 2.11 Å. O2 has 2 Sb at 1.98 and 2.67 Å and 2 Fe at 2.24 Å. O3 has 2 Sb at 2.01 and 2.04 Å and 1 Fe at 2.15 Å. The shortest Fe–Sb distance is 3.45 Å and Sb–Sb 3.54 Å.", "Formation energy: −1.152 eV per atom, from ferromagnetic bcc Fe (space group Im-3m), rhombohedral Sb (space group R-3m) and O₂ molecules.", "D3's coefficients for Fe aren't steady in this crystal. As its lengths go from 85% to 102%, their change moves D3's energy by 79 meV per atom, by the program s-dftd3. In our tests of HSE06+D3, crystals in which it moved by over 8 meV per atom typically came out 2% larger in volume than in r²SCAN+rVV10, and others 3% smaller. So this cell and its energy may be false.", "Magnetism: antiferromagnetic, with no net moment. Spins are parallel out to 5.86 Å, and opposed in all of the Fe–Fe pairs at 6.15 Å and in all at 6.68 Å. The spins form alternating (010) layers, 4.6 Å apart. In the usual tetragonal axes of the undistorted crystal, they are (100) layers. The moments within atomic spheres, whose radii are about 0.4 of each atom's shortest bond and so grow with it, are Fe ±3.37, O2 ±0.07, O1 ±0.10 μB.", "This is the lowest state found from 11 collinear starts. On the structure to which parallel spins first relaxed, rougher runs with fewer k-points give the states these energies in meV per Fe, by the share of Fe–Fe pairs that are opposed: this order (none at 2.96 Å, none at 5.91 Å and all at 6.11 Å), −7.8; none at 2.96 Å, none at 5.91 Å and half at 6.11 Å, −2.1; parallel, 0; half at 2.96 Å, none at 5.91 Å and half at 6.11 Å, +39; all at 2.96 Å, none at 5.91 Å and none at 6.11 Å, +81. With each relaxed and with the full k-points, this state lies 14.7 meV per Fe below parallel spins. The list leaves out further states, from +54 up.", "Parallel spins gain 24 meV per Fe by a distortion that changes the crystal's symmetry, to which an opposed order led, and the comparison allows for that.", "Band gap (revPBE+D3): 0.32 eV, indirect, from the zone-boundary point k = (0.5, 0, 0.5) to a point near k = (0.25, 0.31, 0). The least direct gap is 0.40 eV, at a point near k = (0.27, 0.26, 0). Here k is in the reciprocal axes of the conventional cell."], "on_the_method": {"caveats": ["D3's coefficients for Fe aren't steady in this crystal. As its lengths go from 85% to 102%, their change moves D3's energy by 79 meV per atom, by the program s-dftd3. In our tests of HSE06+D3, crystals in which it moved by over 8 meV per atom typically came out 2% larger in volume than in r²SCAN+rVV10, and others 3% smaller. So this cell and its energy may be false.", "D3's coefficients change steeply with this crystal's size, which may have given it a false cell, energy, modulus or magnetic order."]}}, "run_times": {"this_calculation": ["The learned potential PET-OMat, first guess at the structure, which DFT may not use (28 atoms): 13 s on 4 vCPUs (AMD EPYC).", "revPBE+D3 single point, 10 runs (28 atoms): from 11 s (54 k-points, light settings) to 54 s (54 k-points, spin-polarised, light settings) on 4 vCPUs (AMD EPYC), summing to 4.0 min.", "revPBE+D3 single point, 16 runs (spin-polarised): from 14 s (56 atoms, 36 k-points, light settings) to 2.2 min (56 atoms, 96 k-points) on 16 vCPUs, summing to 12 min.", "revPBE+D3 relaxation, 4 runs (spin-polarised): from 24 s (28 atoms, 90 k-points, 9 steps) to 4.3 min (56 atoms, 75 k-points, 9 steps) on 16 vCPUs, summing to 7.9 min.", "revPBE+D3 single point with band energies, 3 runs (28 atoms, 90 k-points, spin-polarised): from 40 s (bands at 43 k-points) to 62 s (bands at 120 k-points) on 16 vCPUs, summing to 2.5 min.", "s-dftd3, D3 dispersion energies at several volumes (56 atoms): 1 s on 4 vCPUs (Intel Xeon).", "Together these used 6.2 vCPU-hours."]}}